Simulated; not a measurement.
{"formula": "Sr6PdSb2", "space_group": "P-62m", "property": "orbital make-up of the electronic states", "method": {"name": "r²SCAN+rVV10, with Löwdin's projections of the states", "program": "our DFT code", "known_error": "In our tests on 61 crystals, our DFT code and VASP agreed within 0.05 eV on a centre and 1 point on a share nine times in ten, but another choice of orbitals often changes a share by 10 to 60% of itself, and typically moves a centre by 0.1 eV, or by 0.3 for an early metal's d and 0.7 for a metal's p."}, "notes": ["Our DFT code projects the states on free atoms' orbitals, made orthogonal by Löwdin's method, and our own script averages over energy, so counts and shares are approximate.", "A shell's centre is the mean energy of the middle 80% of its filled states, over all its element's atoms, and its marks are the means around their 10% and 90% points. Its count includes its share of the bonds, so a formally empty shell has one too.", "Energies are from the Fermi level, and states are counted down to −12 eV, or −17 for Sb 5s and Sb 5p. A shell may have gaps between its marks, so its centre is a mean and needn't be a level. Weight in a distant band can pull a mark far out, and the centre too.", "Densities of states are of both spins, and are converged to about 5%, except beside narrow peaks and in dips. Those at the Fermi level are averaged over about 0.1 eV, so beside a steep edge they take in its tail.", "The rest of the states lies in shells that aren't named, such as most elements' outer s, or in no orbital, as between the atoms. Most metals' empty p shells aren't projected on, so their neighbours' counts and shares take in part of that weight.", "The empty d shell of Sr is projected on for the shares, and not for the counts.", "The d shell of Sr is wide enough to take in part of the neighbours' states, so its weight at the Fermi level can be too high.", "These states are calculated without spin–orbit coupling, which would split Sb 5p."], "caution": "The crystal's structure or ground state is in some doubt; see the notes after the results.", "structure": {"cell": {"a": 8.779, "c": 4.784}, "sites": [["Sr", "3f", 0.4127, 0, 0], ["Sr", "3g", 0.7524, 0, 0.5], ["Pd", "1a", 0, 0, 0], ["Sb", "2d", "1/3", "2/3", 0.5]], "relaxed_in": "r²SCAN+rVV10", "starting_structure": "a calculated one from the Alexandria database"}, "values": {"filled_shells": {"Pd 4d": {"electrons_per_atom": 9.7, "centre_eV": -2.66, "lower_mark_eV": -2.9, "upper_mark_eV": -2.5}, "Sb 5s": {"electrons_per_atom": 1.8, "centre_eV": -9.3, "lower_mark_eV": -9.5, "upper_mark_eV": -7.9}, "Sb 5p": {"electrons_per_atom": 5.0, "centre_eV": -2.48, "lower_mark_eV": -3.3, "upper_mark_eV": -1.5}}, "states_at_the_fermi_level_per_eV_per_atom": 0.4, "mean_states_per_eV_per_atom_in_ranges_from_the_fermi_level": {"−1.5 to 0 eV": 0.31, "−0.3 to 0 eV": 0.43, "0 to 0.3 eV": 0.45, "0 to 1.5 eV": 0.95}, "shares_at_the_fermi_level_percent": {"Sr 4d": 62, "Sb 5p": 6, "Pd 4d": 2, "the rest": 30}, "states_at_the_fermi_level_per_eV_per_atom_of_its_element": {"Sr 4d": 0.37, "Pd 4d": 0.062, "Sb 5s": 0.008, "Sb 5p": 0.11}}, "ground_state": {"method": "r²SCAN+rVV10", "program": "our DFT code", "energy_above_hull_meV_per_atom": 79, "magnetic_order": "ferromagnetic", "kind_of_order_is_decided_in_this_method": false}, "notes_on_the_results": {"notes": ["Within 1.5 eV of the Fermi level the density of states, per eV and atom and averaged over about 0.1 eV, is highest (1.47) at +0.80 eV. Within 1.5 eV of the Fermi level it is lowest (0.009) at −1.20 eV.", "The remaining notes are on the crystal's structure and ground state.", "The magnetic order is undecided, since a rougher run with opposed spins, which are slight within the atomic spheres, ended near or below parallel spins and wasn't followed up. DFT often gives a metal weak moments that the real one lacks, so this one's may not be real."]}, "run_times": {"this_property": ["Our DFT code, r²SCAN+rVV10 single point with density of states, 2 runs (9 atoms, 200 k-points, 1,134-point k-mesh for the density of states, spin-polarised): 52 s to 2.2 min each on 16 vCPUs.", "Of these, the runs added for the analysis of the shells (methods run: r²SCAN+rVV10) used 14 vCPU-minutes.", "Of these, the runs added for the analysis of the Fermi level (methods run: r²SCAN+rVV10) used 36 vCPU-minutes.", "A calculation may also rest on runs that weren't added for it."]}}